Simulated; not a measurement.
{"formula": "HfNb2Re3", "space_group": "P4/mmm", "property": "plasma frequency and Fermi velocity", "method": {"name": "r²SCAN", "program": "The DFT code and BoltzTraP2 26.3.1", "known_error": "In our tests on 28 metals, its plasma frequencies missed the measured ones by 13% in the median and were mostly too high, most of all in the magnets Fe and FeSn, at 1.7 and 2.6 times the measured."}, "notes": ["BoltzTraP2 interpolated the bands from 3388 irreducible k-points. The sums over the Fermi surface are at 300 K, without spin–orbit coupling. The plasma frequency is Drude's, unscreened. All electrons are taken to have one mean free path λ, which isn't calculated. Correlations that make electrons heavier are left out."], "values": {"plasma_frequency_eV": 5.78, "rms_fermi_velocity_1e5_m_per_s": 5.75, "resistivity_times_mean_free_path_1e-16_ohm_m2": 9.73, "lowest_plasma_frequency_eV": 5.42, "highest_plasma_frequency_eV": 5.95, "resistivity_times_mean_free_path_along_best_axis_1e-16_ohm_m2": 9.36, "resistivity_times_mean_free_path_along_worst_axis_1e-16_ohm_m2": 10.6}, "structure": {"cell": {"a": 3.209, "c": 9.677}, "sites": [["Hf", "1a", 0, 0, 0], ["Nb", "2g", 0, 0, 0.3344], ["Re", "1d", 0.5, 0.5, 0.5], ["Re", "2h", 0.5, 0.5, 0.1749]], "relaxed_in": "r²SCAN", "starting_structure": "a calculated one from the Alexandria database"}, "ground_state": {"method": "r²SCAN", "program": "dft", "energy_above_hull_meV_per_atom": 0, "magnetic_order": "none"}, "notes_on_the_results": {"notes": ["The plasma frequency is 5.95 eV in the ab plane and 5.42 along c, with a root mean square of 5.78. On their own k-mesh, these sums have 0.64 states per eV and atom at the Fermi level.", "The resistivity times λ is 9.36 × 10⁻¹⁶ Ω m² in the ab plane and 10.6 along c, with a harmonic mean of 9.73."]}, "run_times": {"this_property": ["r²SCAN single point with band energies, 6 runs (6 atoms, 432 k-points): from 12 s (bands at 84 k-points) to 33 s (bands at 320 k-points) on 4 vCPUs (Intel Xeon), summing to 2.5 min.", "r²SCAN single point with band energies, 4 runs (6 atoms, 432 k-points): from 9 s (bands at 484 k-points) to 30 s (bands at 1,694 k-points) on 16 vCPUs, summing to 72 s.", "BoltzTraP2, band interpolation and Boltzmann transport, 4 runs (6 atoms, 6 bands): from 10 s (84 irreducible k-points) to 19 s (1,265 irreducible k-points) on 4 vCPUs (Intel Xeon), summing to 52 s.", "BoltzTraP2, band interpolation and Boltzmann transport (6 atoms, 6 bands, 3,388 irreducible k-points): 77 s on 32 vCPUs (AMD EPYC).", "Together these used 74 vCPU-minutes."]}}